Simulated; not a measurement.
{"material": "amorphous SiO₂/largely crystalline HfO₂ with an oxide layer of 75% Eu and 25% La", "family": "dipole layers between amorphous silica and largely crystalline hafnia", "design": {"dopant": "Eu", "codopant": "La", "share": 25}, "added_cations_1e14_per_cm2": {"Eu": 5.44, "La": 1.81}, "method": "Learned potentials made this structure. NEP89 quenched the two films, and PET-MAD relaxed them, and then, with every mass set to 25 u, melted the middle of the stack at 5000 K, held it at 3200 K for 4.5 ps, cooled it to 1400 K in 9 ps and then to 100 K, and relaxed it. r²SCAN in VASP at 420 eV (PAW, Γ point, dipole correction) then relaxed it for up to 12 steps, towards 0.12 eV/Å. Atoms tagged 0 stayed where the potentials put them, and those tagged 2 moved as one body. A threshold shift is the vacuum step of a blank, which is the same stack with a layer of HfO₂, less this stack's. The learned potential is poor for open 4f shells, so it melted Y in place of Eu, and only the DFT relaxation tells the two apart. There Eu is trivalent, with its 4f electrons held in the core, so their levels are left out of the gap. Our DFT code has no PAW file of Eu, Gd or Yb with 4f in the core, so VASP calculated these cells. The undoped ones are our DFT code's.", "check_against_measurements": "This method missed its check: for six elements, differences between mean shifts were 0.32 V off, where 0.25 was allowed and predicting no change gives 0.44. That supports a large change's direction, and not its size. The other quantities are unchecked. No measured shift was compared for Eu.", "limits": "There is no silicon channel, gate metal or fixed charge, and the layer was put at the interface by hand. The potentials have no explicit long-range electrostatics. PET-MAD's energies favour large dipoles more than r²SCAN's do, so it probably exaggerates differences between layers. The slab's free faces can set its gap. The melt's height is fixed by an assumed volume for each oxide, which the added thickness mostly repeats.", "note": "This is one small glass. Its step scatters from glass to glass by 0.6 to 1.2 V, depending on the layer, so only the mean of many is a prediction. A state's shares are of its weight inside VASP's PAW spheres, and another division would give other shares.", "zero_of_the_shifts": "The blank only adds HfO₂ to HfO₂, which should shift nothing, yet its vacuum step lies 0.26 ± 0.05 V from that of the stack with no layer, for an unknown cause. So the zero of these shifts is unsure by about that much, and those from the blank were mostly more negative than the measured ones.", "threshold_shift_of_all_cells_V": {"mean": -0.453, "standard_error": 0.068, "cells": 128, "mean_from_the_stack_with_no_layer": -0.188}, "r2SCAN": {"vacuum_step_hafnia_less_silica_eV": -2.72, "slab_gap_eV": 3.674, "highest_filled_state_shares": {"O": 0.95, "Si": 0.0, "Hf": 0.0, "Eu": 0.02, "La": 0.03}, "lowest_empty_state_shares": {"O": 0.16, "Si": 0.0, "Hf": 0.84, "Eu": 0.0, "La": 0.0}, "threshold_shift_V": 0.943, "largest_force_left_eV_per_angstrom": 0.089, "dopants": {"Eu": {"effective_coordination_number": 5.04, "oxygen_bond_angstrom": 2.302, "share_of_its_oxygens_on_Si": 0.48, "share_of_its_oxygens_on_Hf": 0.48}, "La": {"effective_coordination_number": 4.89, "oxygen_bond_angstrom": 2.386, "share_of_its_oxygens_on_Si": 0.91, "share_of_its_oxygens_on_Hf": 0.18}}, "Si_O_Si_bridges": 40, "oxygens_on_one_Si": 16, "O_O_bonds": 0}, "structure_from_the_learned_potentials": {"cell_angstrom": [10.5, 10.5, 30.0], "elements": "O O Si O Si Si Si O O O O Si O O O O O O O Si O Si O Si O Si Si O O Si O Si O O O O O Si O O Si O Si Si O O Si O O O O Si Si O O O Si O Si O O O O O O O O Si O Si Si O O O O O Hf O O Hf Hf Hf O O Hf O O O O O Hf O O Hf Hf Hf Hf O O O O O Hf O Hf O O O Hf O O O O O O O Hf Hf Hf Hf Hf O Hf Hf O O O O O O Hf O O Hf O O O Hf O O Hf O O O O O O O O O Eu Eu Eu Eu La O Eu O Eu O O La O O", "tags": "10101110010010010110101010010010010000111011101000000100111001110110001011212111111121122221121212111121122121122222111111212111111121111221111111111111111111111111", "positions_angstrom": [[3.612, 1.281, 10.093], [4.858, 1.587, 7.749], [4.92, 6.77, 9.684], [4.294, 5.002, 6.828], [10.275, 3.363, 14.412], [3.776, 1.733, 11.665], [3.171, 9.877, 16.789], [9.667, 4.363, 6.232], [8.791, 8.791, 8.375], [4.693, 3.124, 11.628], [9.619, 6.216, 7.895], [8.195, 3.984, 6.853], [4.393, 5.632, 10.76], [8.882, 0.385, 5.281], [7.023, 5.058, 6.497], [7.77, 3.147, 10.899], [2.601, 3.229, 6.016], [2.338, 1.871, 12.319], [7.648, 5.738, 10.533], [2.325, 1.642, 6.117], [4.404, 8.074, 13.915], [7.65, 1.052, 6.127], [2.102, 9.262, 13.257], [9.894, 7.629, 8.632], [7.068, 7.362, 12.938], [5.708, 5.776, 7.085], [1.197, 8.036, 6.356], [1.997, 9.795, 17.949], [0.794, 8.129, 7.953], [0.125, 5.529, 6.802], [5.428, 7.971, 10.595], [8.999, 10.402, 8.381], [2.305, 1.253, 7.72], [3.241, 4.733, 13.018], [0.942, 1.291, 5.374], [7.701, 0.554, 7.679], [5.988, 5.991, 8.672], [3.509, 1.893, 8.627], [7.344, 0.058, 12.008], [8.049, 8.376, 10.847], [4.577, 4.695, 12.091], [0.524, 9.231, 5.504], [7.874, 6.94, 11.589], [2.81, 8.233, 14.219], [9.314, 4.01, 15.552], [8.339, 3.732, 8.45], [1.863, 5.492, 13.249], [3.242, 3.494, 8.636], [4.696, 9.592, 7.193], [5.389, 7.23, 6.423], [7.774, 2.646, 6.074], [4.857, 0.524, 6.492], [4.173, 8.086, 7.1], [9.337, 6.515, 12.312], [3.883, 7.493, 8.594], [3.593, 0.827, 5.508], [8.385, 4.3, 10.017], [3.086, 0.842, 16.136], [10.421, 6.053, 11.132], [1.544, 5.079, 7.462], [6.196, 0.616, 5.593], [9.949, 4.688, 10.403], [8.45, 1.787, 17.584], [10.336, 7.316, 10.138], [0.556, 6.672, 5.735], [9.145, 0.184, 9.992], [1.369, 5.972, 11.781], [10.387, 0.167, 5.861], [2.803, 8.039, 6.24], [2.924, 4.26, 7.231], [8.616, 9.841, 11.309], [10.269, 0.291, 7.471], [4.968, 2.808, 21.318], [8.421, 1.031, 21.859], [6.067, 4.54, 22.895], [6.709, 7.946, 18.642], [1.792, 6.286, 23.872], [4.999, 6.286, 21.481], [0.693, 4.61, 13.902], [1.385, 6.459, 20.114], [6.496, 5.924, 18.105], [2.23, 2.598, 16.631], [3.233, 2.85, 18.539], [8.483, 8.001, 21.835], [9.477, 1.037, 23.65], [7.586, 6.132, 20.22], [1.31, 1.093, 20.088], [6.065, 1.039, 22.903], [8.263, 2.787, 23.997], [3.122, 8.038, 23.834], [6.955, 6.292, 22.277], [9.696, 9.609, 12.486], [1.827, 6.304, 18.174], [1.792, 9.783, 23.876], [4.094, 8.007, 22.04], [6.956, 2.788, 22.278], [1.362, 3.031, 19.85], [8.261, 6.282, 23.993], [8.3, 4.617, 18.087], [9.77, 2.525, 19.893], [9.72, 7.019, 18.538], [0.177, 4.891, 20.267], [9.479, 4.538, 23.637], [4.611, 9.545, 17.413], [7.546, 3.232, 16.447], [3.118, 1.035, 23.823], [0.041, 2.779, 22.934], [9.095, 9.752, 18.509], [6.956, 9.789, 22.281], [8.392, 4.447, 21.96], [2.487, 6.451, 21.962], [8.261, 9.783, 24.003], [0.04, 6.285, 22.937], [0.039, 9.783, 22.945], [6.065, 8.039, 22.904], [0.752, 4.532, 24.71], [3.971, 4.562, 21.914], [4.087, 1.044, 22.02], [5.362, 9.537, 19.269], [8.766, 4.255, 19.974], [5.216, 2.455, 19.055], [5.761, 2.953, 17.263], [9.478, 8.038, 23.646], [8.494, 8.064, 19.708], [3.12, 4.539, 23.822], [0.88, 3.466, 17.902], [2.652, 9.837, 22.017], [3.649, 8.341, 19.984], [0.846, 2.371, 15.184], [7.208, 2.778, 20.16], [3.498, 5.101, 17.994], [5.09, 9.748, 21.494], [0.752, 1.038, 24.719], [8.385, 1.029, 19.45], [0.742, 8.372, 20.248], [10.183, 7.093, 15.789], [4.77, 6.397, 17.182], [1.791, 2.784, 23.87], [0.751, 8.032, 24.717], [7.329, 9.746, 20.321], [2.092, 9.831, 19.986], [2.785, 4.791, 20.121], [3.033, 4.296, 16.235], [2.543, 2.8, 21.938], [9.525, 2.485, 13.32], [6.925, 5.309, 16.18], [4.789, 0.72, 12.414], [2.124, 6.759, 14.209], [7.244, 1.755, 15.13], [5.8, 4.952, 13.118], [9.08, 8.129, 14.226], [7.709, 10.435, 16.312], [10.288, 5.388, 17.066], [5.891, 6.617, 14.762], [6.981, 2.303, 12.745], [4.027, 0.68, 19.866], [0.169, 8.695, 17.153], [2.575, 8.724, 15.792], [5.566, 9.19, 12.273], [7.215, 8.495, 15.321], [9.685, 9.848, 15.557], [0.817, 0.628, 13.377], [5.271, 4.667, 19.114], [6.372, 0.732, 18.663]]}, "structure_after_r2SCAN": {"cell_angstrom": [10.5, 10.5, 30.0], "elements": "O O Si O Si Si Si O O O O Si O O O O O O O Si O Si O Si O Si Si O O Si O Si O O O O O Si O O Si O Si Si O O Si O O O O Si Si O O O Si O Si O O O O O O O O Si O Si Si O O O O O Hf O O Hf Hf Hf O O Hf O O O O O Hf O O Hf Hf Hf Hf O O O O O Hf O Hf O O O Hf O O O O O O O Hf Hf Hf Hf Hf O Hf Hf O O O O O O Hf O O Hf O O O Hf O O Hf O O O O O O O O O Eu Eu Eu Eu La O Eu O Eu O O La O O", "tags": "10101110010010010110101010010010010000111011101000000100111001110110001011212111111121122221121212111121122121122222111111212111111121111221111111111111111111111111", "positions_angstrom": [[3.604, 1.278, 10.098], [4.858, 1.587, 7.749], [4.937, 6.793, 9.665], [4.294, 5.002, 6.828], [10.327, 3.42, 14.423], [3.774, 1.794, 11.644], [3.277, 10.002, 16.758], [9.667, 4.363, 6.232], [8.791, 8.791, 8.375], [4.655, 3.194, 11.575], [9.619, 6.216, 7.895], [8.195, 3.984, 6.853], [4.395, 5.704, 10.781], [8.882, 0.385, 5.281], [7.023, 5.058, 6.497], [7.768, 3.177, 10.9], [2.601, 3.229, 6.016], [2.353, 1.955, 12.331], [7.676, 5.764, 10.481], [2.325, 1.642, 6.117], [4.413, 8.156, 13.93], [7.65, 1.052, 6.127], [2.158, 9.378, 13.24], [9.894, 7.629, 8.632], [7.052, 7.344, 12.896], [5.708, 5.776, 7.085], [1.197, 8.036, 6.356], [2.125, 9.973, 17.938], [0.794, 8.129, 7.953], [0.125, 5.529, 6.802], [5.503, 7.999, 10.532], [8.999, 10.402, 8.381], [2.305, 1.253, 7.72], [3.308, 4.867, 13.082], [0.942, 1.291, 5.374], [7.701, 0.554, 7.679], [5.988, 5.991, 8.672], [3.509, 1.893, 8.627], [7.403, 0.102, 12.053], [8.082, 8.413, 10.872], [4.59, 4.743, 12.079], [0.524, 9.231, 5.504], [7.877, 6.951, 11.553], [2.828, 8.338, 14.214], [9.318, 4.038, 15.54], [8.339, 3.732, 8.45], [1.893, 5.575, 13.28], [3.242, 3.494, 8.636], [4.696, 9.592, 7.193], [5.389, 7.23, 6.423], [7.774, 2.646, 6.074], [4.857, 0.524, 6.492], [4.173, 8.086, 7.1], [9.332, 6.501, 12.294], [3.883, 7.493, 8.594], [3.593, 0.827, 5.508], [8.4, 4.307, 9.999], [3.225, 0.962, 16.091], [10.43, 6.047, 11.122], [1.544, 5.079, 7.462], [6.196, 0.616, 5.593], [9.967, 4.678, 10.398], [8.471, 1.884, 17.596], [10.35, 7.316, 10.137], [0.556, 6.672, 5.735], [9.15, 0.212, 9.983], [1.366, 5.971, 11.805], [10.387, 0.167, 5.861], [2.803, 8.039, 6.24], [2.924, 4.26, 7.231], [8.652, 9.881, 11.307], [10.269, 0.291, 7.471], [5.016, 2.914, 21.304], [8.471, 1.131, 21.827], [6.118, 4.65, 22.848], [6.781, 8.059, 18.592], [1.843, 6.396, 23.825], [5.048, 6.394, 21.462], [0.757, 4.696, 14.008], [1.451, 6.545, 20.09], [6.552, 6.02, 18.088], [2.324, 2.675, 16.61], [3.3, 2.943, 18.526], [8.547, 8.101, 21.802], [9.528, 1.147, 23.603], [7.624, 6.238, 20.2], [1.362, 1.182, 20.116], [6.116, 1.149, 22.856], [8.314, 2.897, 23.95], [3.172, 8.148, 23.787], [7.006, 6.402, 22.23], [9.775, 9.654, 12.444], [1.903, 6.389, 18.167], [1.843, 9.893, 23.829], [4.152, 8.12, 22.013], [7.006, 2.898, 22.231], [1.403, 3.107, 19.828], [8.312, 6.392, 23.946], [8.338, 4.696, 18.084], [9.822, 2.624, 19.872], [9.759, 7.111, 18.535], [0.231, 4.985, 20.209], [9.53, 4.648, 23.59], [4.72, 9.661, 17.385], [7.575, 3.292, 16.444], [3.168, 1.146, 23.776], [0.091, 2.89, 22.887], [9.16, 9.857, 18.541], [7.006, 9.9, 22.234], [8.444, 4.559, 21.929], [2.538, 6.562, 21.933], [8.311, 9.894, 23.956], [0.09, 6.395, 22.89], [0.09, 9.893, 22.898], [6.115, 8.149, 22.857], [0.803, 4.643, 24.663], [4.029, 4.668, 21.878], [4.141, 1.152, 21.986], [5.434, 9.622, 19.246], [8.822, 4.345, 19.952], [5.268, 2.546, 19.033], [5.776, 2.974, 17.237], [9.528, 8.148, 23.599], [8.548, 8.166, 19.675], [3.17, 4.649, 23.775], [0.953, 3.458, 17.892], [2.709, 9.935, 21.992], [3.74, 8.459, 19.963], [0.905, 2.436, 15.21], [7.267, 2.891, 20.156], [3.564, 5.185, 17.994], [5.143, 9.862, 21.488], [0.802, 1.148, 24.672], [8.446, 1.125, 19.423], [0.853, 8.467, 20.177], [10.253, 7.168, 15.769], [4.822, 6.492, 17.22], [1.842, 2.895, 23.823], [0.802, 8.142, 24.67], [7.365, 9.817, 20.303], [2.182, 9.948, 19.957], [2.855, 4.898, 20.099], [3.063, 4.405, 16.242], [2.596, 2.912, 21.911], [9.6, 2.562, 13.303], [6.937, 5.332, 16.206], [4.821, 0.829, 12.416], [2.109, 6.883, 14.201], [7.268, 1.851, 15.115], [5.857, 4.914, 13.076], [9.112, 8.152, 14.168], [7.657, 10.466, 16.288], [10.374, 5.437, 17.041], [5.869, 6.604, 14.719], [6.94, 2.361, 12.725], [4.072, 0.767, 19.859], [0.265, 8.804, 17.134], [2.621, 8.851, 15.791], [5.568, 9.246, 12.237], [7.212, 8.505, 15.273], [9.69, 9.915, 15.536], [0.818, 0.708, 13.344], [5.353, 4.732, 19.083], [6.424, 0.83, 18.705]]}, "run_times": ["melt and quench of 2 cells with the learned potential PET-MAD, 64 runs (164 atoms): 1,841 to 7,386 s each on 4 vCPUs (AMD EPYC, Intel Xeon).", "r²SCAN relaxation in VASP, 128 runs (164 atoms): 1,684 to 7,032 s each on 16 vCPUs (AMD EPYC, Intel Xeon).", "HSE06 single point in VASP, 4 runs (164 atoms): 1,469 to 5,395 s each on 16 vCPUs (AMD EPYC, Intel Xeon)."]}